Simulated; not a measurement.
{"material": "Ni(001) on SrF₂(111) (fluorite structure)", "family": "metal films on oxides and halides", "design": {"metal": "Ni(001)", "substrate": "SrF2(111)"}, "interface": "Ni(001) on SrF₂(111) (fluorite structure)", "metal_structure": "fcc", "model": "A clean film on a clean face, at 0 K. It is strained to a common cell with at least six of its atoms to a layer, and never to a smaller one or a multiple of that, even where the two lattices match, so it usually meets the face at many different sites. The work of adhesion is the work to part them, or twice the metal's surface energy if that is less. The contact angle follows from it by the Young–Dupré equation.", "method": "r²SCAN+rVV10 with PAW at 450 eV, in the DFT code. The learned potential PET-MAD searched for the face's reconstruction and the film's placing, and DFT relaxed the lowest that it found, with the ceramic's lower half held and the film's outer layers rigid. There is no dipole correction. Each material's crystal and surface energy, and an insulator's band edges, were calculated once beforehand, and aren't among this design's timed runs.", "check_against_measurements": {"summary": "The work of adhesion was compared with published wetting, mostly read at second hand (Harding 1970, Ogino 1973, Li 1992, Gladkikh 2015, and others). Nearly all is of liquid drops, whose works were divided by 0.78, the median ratio of the liquids' measured tensions to the calculated surface energies. On 46 pairs, changes were 0.73 J/m² off, against 0.84 for predicting none, but changes of substrate alone were no better than predicting none, and Fe, Co and Ni on silica came out about 1 J/m² too low. So the least change is supported only for a change of metal. A single contact angle, fitted to all pairs, does better, at 0.60. Pairs that reacted in the laboratory were left out, though some are allowed here, such as Ti on MgO. The angle was not scored, and the height and the barrier are unchecked. Three pairs that were found later, on Y₂O₃ and BaTiO₃, were missed by 0.4 to 0.6 J/m², and leave those figures nearly as they are. Only 16 of the listed crystals were compared, so the rest are unchecked, as are films of Sb, Bi and compounds.", "properties": {"work of adhesion": {"bar": "missed, with an error in a change of 0.73 J/m² where at most 0.45 was allowed, and 73% of signs right where 80% were needed", "least_change_taken_as_resolved": "0.8 J/m²"}}, "failed": {"a work of adhesion's change between two substrates": "an error in a change of 0.68 J/m², against a bar of 0.45 and 0.60 for predicting no change"}}, "warnings": ["The pair was screened for reactions by a potential with no spin, which can miss this metal's."], "work_of_adhesion_J_per_m2": 0.65, "work_to_part_J_per_m2": 0.65, "work_to_part_before_sides_relax_J_per_m2": 0.79, "work_to_part_by_PET_MAD_J_per_m2": 0.37, "given_back_as_sides_relax_J_per_m2": {"film": 0.1, "ceramic": 0.04}, "contact_angle_degrees": 141, "metal_surface_energy_J_per_m2": 2.91, "ceramic_surface_energy_mean_of_both_faces_J_per_m2": 0.53, "first_layer_above_highest_ceramic_atom_angstrom": 2.17, "first_layer_to_nearest_ceramic_atom": {"Ni–F": {"least_angstrom": 2.04, "mean_angstrom": 2.81, "film_atoms": 12, "film_atoms_near_the_least": 3, "near_means_within_angstrom": 0.35}, "Ni–Sr": {"least_angstrom": 3.25, "mean_angstrom": 3.45, "film_atoms": 12, "film_atoms_near_the_least": 9, "near_means_within_angstrom": 0.35}}, "in_the_top_angstrom_of_a_cell_of_the_bare_face": "1 F and 1 Sr", "area_angstrom2": 71.9, "film_principal_strains": [0.0182, -0.0203], "angle_as_laid_between_film_shortest_in_plane_bond_and_face_shortest_repeat_degrees": 13.9, "k_mesh": [4, 3, 1], "electron_barrier_with_HSE06_edges_eV": 3.64, "ceramic_HSE06_gap_on_its_mesh_eV": 9.11, "barrier_range_over_the_middle_atoms_eV": 0.14, "barrier_definition": "The bulk's HSE06 conduction edge, lined up on the electrostatic potential at the slab's middle atoms, less the slab's r²SCAN+rVV10 Fermi level. The range is the span of those atoms' line-ups. That span is between single sites of a thin, relaxed slab, and isn't the mean's error. In 173 test designs the innermost atoms alone moved the mean by at most about 0.25 eV.", "bulk_HSE06_and_r2SCAN_edges_seconds_on_16_CPUs": 8, "structure_relaxed_by_PET_MAD": {"cell_angstrom": [[6.113, 3.529, 0.0], [-8.151, 7.059, 0.0], [0.0, 0.0, 26.74]], "elements": ["F", "F", "F", "F", "F", "Sr", "Sr", "Sr", "Sr", "Sr", "F", "F", "F", "F", "F", "F", "F", "F", "F", "F", "Sr", "Sr", "Sr", "Sr", "Sr", "F", "F", "F", "F", "F", "F", "F", "F", "F", "F", "Sr", "Sr", "Sr", "Sr", "Sr", "F", "F", "F", "F", "F", "Ni", "Ni", "Ni", "Ni", "Ni", "Ni", "Ni", "Ni", "Ni", "Ni", "Ni", "Ni", "Ni", "Ni", "Ni", "Ni", "Ni", "Ni", "Ni", "Ni", "Ni", "Ni", "Ni", "Ni", "Ni", "Ni", "Ni", "Ni", "Ni", "Ni", "Ni", "Ni", "Ni", "Ni", "Ni", "Ni", "Ni", "Ni", "Ni", "Ni", "Ni", "Ni", "Ni", "Ni", "Ni", "Ni", "Ni", "Ni"], "positions_angstrom": [[-6.106, 5.882, 5.5], [2.044, 5.882, 5.5], [-2.031, 5.882, 5.5], [-4.069, 9.411, 5.5], [0.007, 2.352, 5.5], [-2.033, 8.235, 6.324], [0.004, 4.706, 6.324], [-4.071, 4.706, 6.324], [-6.109, 8.235, 6.324], [4.08, 4.706, 6.324], [-4.07, 7.059, 7.172], [-2.032, 3.53, 7.172], [0.005, 7.059, 7.172], [-8.145, 7.059, 7.172], [2.043, 3.53, 7.172], [-2.036, 8.234, 8.812], [0.002, 4.705, 8.812], [-4.074, 4.705, 8.812], [-6.111, 8.234, 8.812], [4.077, 4.705, 8.812], [-4.075, 7.059, 9.662], [-2.038, 3.529, 9.662], [0.0, 7.059, 9.662], [0.0, 0.0, 9.662], [2.038, 3.529, 9.662], [-6.107, 5.893, 10.549], [2.021, 5.887, 10.529], [-2.025, 5.883, 10.55], [-4.08, 9.395, 10.529], [0.003, 2.355, 10.533], [-4.035, 7.022, 12.22], [-2.07, 3.51, 12.184], [-0.011, 7.113, 12.221], [-2.073, 10.572, 12.185], [2.061, 3.545, 12.169], [-6.115, 5.91, 13.031], [2.014, 5.862, 12.997], [-2.016, 5.87, 13.032], [-4.107, 9.403, 12.997], [0.004, 2.358, 13.001], [-2.084, 8.351, 13.978], [-0.016, 4.709, 13.718], [-3.996, 4.606, 13.979], [-6.122, 8.225, 13.71], [4.076, 4.706, 13.919], [7.207, 6.516, 16.159], [6.555, 4.174, 16.097], [4.852, 7.119, 16.098], [4.138, 4.74, 15.916], [9.547, 5.904, 16.159], [3.123, 10.037, 16.151], [2.434, 7.697, 15.933], [7.85, 8.846, 16.159], [0.757, 10.627, 16.13], [0.064, 8.276, 16.15], [5.506, 9.462, 16.128], [3.805, 12.378, 15.934], [8.762, 7.415, 17.786], [8.036, 5.038, 17.804], [6.34, 7.975, 17.804], [5.633, 5.608, 17.761], [5.007, 3.267, 17.714], [4.648, 10.925, 17.776], [3.956, 8.556, 17.773], [3.293, 6.236, 17.714], [2.29, 11.523, 17.785], [1.595, 9.154, 17.776], [0.934, 6.814, 17.784], [-0.803, 9.74, 17.773], [7.197, 6.51, 19.507], [6.518, 4.158, 19.507], [4.82, 7.099, 19.507], [4.141, 4.746, 19.507], [9.574, 5.922, 19.507], [3.122, 10.04, 19.507], [2.443, 7.687, 19.507], [7.876, 8.863, 19.507], [0.745, 10.628, 19.507], [0.065, 8.275, 19.507], [5.499, 9.452, 19.507], [3.801, 12.393, 19.507], [8.725, 7.393, 21.24], [8.046, 5.04, 21.24], [6.348, 7.981, 21.24], [5.669, 5.628, 21.24], [4.99, 3.275, 21.24], [4.65, 10.922, 21.24], [3.971, 8.569, 21.24], [3.292, 6.216, 21.24], [2.273, 11.51, 21.24], [1.594, 9.158, 21.24], [0.914, 6.805, 21.24], [-0.784, 9.746, 21.24]]}, "structure_relaxed_by_DFT": {"cell_angstrom": [[6.113, 3.529, 0.0], [-8.151, 7.059, 0.0], [0.0, 0.0, 26.74]], "elements": ["F", "F", "F", "F", "F", "Sr", "Sr", "Sr", "Sr", "Sr", "F", "F", "F", "F", "F", "F", "F", "F", "F", "F", "Sr", "Sr", "Sr", "Sr", "Sr", "F", "F", "F", "F", "F", "F", "F", "F", "F", "F", "Sr", "Sr", "Sr", "Sr", "Sr", "F", "F", "F", "F", "F", "Ni", "Ni", "Ni", "Ni", "Ni", "Ni", "Ni", "Ni", "Ni", "Ni", "Ni", "Ni", "Ni", "Ni", "Ni", "Ni", "Ni", "Ni", "Ni", "Ni", "Ni", "Ni", "Ni", "Ni", "Ni", "Ni", "Ni", "Ni", "Ni", "Ni", "Ni", "Ni", "Ni", "Ni", "Ni", "Ni", "Ni", "Ni", "Ni", "Ni", "Ni", "Ni", "Ni", "Ni", "Ni", "Ni", "Ni", "Ni"], "positions_angstrom": [[-6.106, 5.882, 5.5], [2.044, 5.882, 5.5], [-2.031, 5.882, 5.5], [-4.069, 9.411, 5.5], [0.007, 2.352, 5.5], [-2.033, 8.235, 6.324], [0.004, 4.706, 6.324], [-4.071, 4.706, 6.324], [-6.109, 8.235, 6.324], [4.08, 4.706, 6.324], [-4.07, 7.059, 7.172], [-2.032, 3.53, 7.172], [0.005, 7.059, 7.172], [-8.145, 7.059, 7.172], [2.043, 3.53, 7.172], [-2.036, 8.234, 8.812], [0.002, 4.705, 8.812], [-4.074, 4.705, 8.812], [-6.111, 8.234, 8.812], [4.077, 4.705, 8.812], [-4.075, 7.059, 9.662], [-2.038, 3.529, 9.662], [0.0, 7.059, 9.662], [0.0, 0.0, 9.662], [2.038, 3.529, 9.662], [-6.107, 5.892, 10.514], [2.023, 5.886, 10.494], [-2.026, 5.88, 10.514], [-4.078, 9.395, 10.494], [0.001, 2.352, 10.501], [-4.03, 7.02, 12.16], [-2.079, 3.509, 12.135], [-0.01, 7.113, 12.16], [-2.074, 10.56, 12.135], [2.075, 3.549, 12.117], [-6.106, 5.898, 13.003], [2.017, 5.861, 12.971], [-2.019, 5.876, 13.004], [-4.102, 9.403, 12.971], [0.01, 2.356, 12.972], [-2.074, 8.326, 13.909], [-0.015, 4.702, 13.588], [-4.014, 4.628, 13.908], [-6.12, 8.219, 13.588], [4.085, 4.71, 13.85], [7.21, 6.518, 16.156], [6.538, 4.178, 16.122], [4.848, 7.108, 16.121], [4.124, 4.738, 15.887], [9.557, 5.909, 16.163], [3.126, 10.04, 16.163], [2.448, 7.681, 15.905], [7.855, 8.856, 16.163], [0.758, 10.619, 16.128], [0.068, 8.279, 16.163], [5.497, 9.469, 16.13], [3.798, 12.401, 15.906], [8.757, 7.412, 17.786], [8.044, 5.038, 17.807], [6.345, 7.981, 17.807], [5.646, 5.616, 17.767], [5.002, 3.274, 17.736], [4.649, 10.93, 17.777], [3.96, 8.558, 17.778], [3.296, 6.228, 17.736], [2.293, 11.523, 17.79], [1.6, 9.154, 17.776], [0.936, 6.817, 17.79], [-0.799, 9.742, 17.778], [7.2, 6.513, 19.545], [6.521, 4.16, 19.545], [4.823, 7.101, 19.545], [4.144, 4.748, 19.545], [9.578, 5.925, 19.545], [3.125, 10.042, 19.545], [2.446, 7.689, 19.545], [7.88, 8.866, 19.545], [0.748, 10.63, 19.545], [0.069, 8.278, 19.545], [5.502, 9.454, 19.545], [3.804, 12.395, 19.545], [8.729, 7.395, 21.278], [8.05, 5.042, 21.278], [6.351, 7.983, 21.278], [5.672, 5.631, 21.278], [4.993, 3.278, 21.278], [4.653, 10.924, 21.278], [3.974, 8.572, 21.278], [3.295, 6.219, 21.278], [2.276, 11.513, 21.278], [1.597, 9.16, 21.278], [0.918, 6.807, 21.278], [-0.78, 9.748, 21.278]]}, "run_times": ["search of a film's placings with PET-MAD (93 atoms): 65 s on 16 vCPUs (AMD EPYC).", "r²SCAN+rVV10 relaxation of a slab, 5 runs (45 to 93 atoms): 42 to 486 s each on 16 vCPUs (AMD EPYC, Intel Xeon).", "r²SCAN+rVV10 levels of a slab (93 atoms): 284 s on 16 vCPUs (Intel Xeon)."]}